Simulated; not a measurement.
{"formula": "SrMnF5", "space_group": "C2/c", "property": "magnetic ground state among collinear orders", "method": {"name": "r²SCAN+U (U = 1.7 eV on Mn)", "program": "dft", "known_error": "On oxides and halides with a U in our tests, it told rightly whether a magnet has a net moment or is an antiferromagnet in 158 of 184, missed measured ordered moments by 0.3 μB on average, and gave an order to 10 of 11 that really have none. Its competing phases and elements may have used any of our builds. Put on one zero, their energies agreed within 0.13 meV per atom in nine of ten, but about one magnetic run in fifty ended in another state."}, "notes": ["The moments are spins alone, and a site's is that within a sphere whose radius is about 0.4 of its atom's shortest bond.", "In our tests on five chlorides and bromides, the gap in r²SCAN with a U was up to 1.5 eV too narrow. We have tested no fluoride, whose gap may be several eV too narrow."], "caution": "Some of these results are doubtful; see the notes after them.", "structure": {"cell": {"a": 6.249, "b": 8.725, "c": 7.459, "beta": 100.32}, "sites": [["Sr", "4e", 0, 0.3832, 0.25], ["Mn", "4a", 0, 0, 0], ["F", "4e", 0, 0.1064, 0.25], ["F", "8f", 0.1128, 0.1778, 0.6062], ["F", "8f", 0.2048, 0.4382, 0.995]], "relaxed_in": "r²SCAN+U (U = 1.7 eV on Mn)", "starting_structure": "a calculated one from the Alexandria database"}, "values": {"magnetic_order": "antiferromagnetic", "kind_of_order_is_decided_in_this_method": true, "net_moment_μB_per_formula_unit": 0.0, "site_moments_μB": {"Mn": [3.26, -3.26]}, "list_of_orders": [{"order": "the ground state's order (spins opposed in all of the Mn–Mn pairs at 3.73 Å and none at 5.37 Å)", "energy_meV_per_magnetic_atom": -14.0}, {"order": "spins opposed in all of the Mn–Mn pairs at 3.73 Å and all at 5.37 Å", "energy_meV_per_magnetic_atom": -14.0}, {"order": "spins opposed in all of the Mn–Mn pairs at 3.73 Å and half at 5.37 Å", "energy_meV_per_magnetic_atom": -13.9}, {"order": "spins opposed in half of the Mn–Mn pairs at 3.73 Å and none at 5.37 Å", "energy_meV_per_magnetic_atom": -7.0}, {"order": "parallel spins", "energy_meV_per_magnetic_atom": 0}]}, "ground_state": {"method": "r²SCAN+U", "program": "dft", "energy_above_hull_meV_per_atom": 10}, "notes_on_the_results": {"notes": ["By their coarse meshes of k-points, the list's energies can be several meV off.", "In a separate calculation of its elastic constants at 0 K, a strain lowered the structure's energy, so it came out mechanically unstable. These values are for it undistorted.", "The crystal lies 10 meV per atom above another structure of this formula, one built by analogy with a form of CaMnF₅, in space group C2/c too but with its atoms arranged differently.", "Spins are opposed in all of the Mn–Mn pairs at 3.73 Å and in none at 5.37 Å. The spins form alternating (001) layers, 3.7 Å apart.", "This is the lowest state found from nine collinear starts. The list's distances and energies, per Mn, are from rougher runs with fewer k-points, on the structure relaxed from parallel spins. With the full k-points, and relaxed only where that promised a gain, this state lies 14.0 meV per Mn below parallel spins. Relaxing this order promised next to no gain, so its structure is the one to which the parallel start relaxed. The list leaves out further states, from −6.9 up.", "The electrons with a U may settle in several states, and this is the lowest that a search found in this cell."]}}